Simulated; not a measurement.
{"formula": "K2Sn2S5", "space_group": "C2/c", "property": "the gap in a hybrid whose share of exact exchange follows the crystal's screening", "method": {"name": "a dielectric-dependent hybrid, starting from the crystal as relaxed in r²SCAN+rVV10", "program": "dft", "run_in": "DD-r²SCANH with spin–orbit coupling", "in_general": "DD-r²SCANH is r²SCAN with a share 1/ε∞ of exact exchange at every range. Elements beyond Ni bring spin–orbit coupling, except beside some lanthanides. Zero-point motion, narrowing wide gaps by up to 1 eV, is omitted. Allowing for both, over 39 solids (Riemelmoser et al., 2026, Nat. Commun. 17, 8323) its mean error was 0.1 eV for gaps under 4.5 eV and 0.4 above. HSE06 rivals it only below 2 eV. The DFT code gives the permittivity and the levels, and our own scripts find the band edges among them.", "caveats": ["This hybrid has no fitted number, but its authors chose r²SCAN as its base by agreement with measured band gaps, and this crystal may have been among those compared."]}, "structure": {"cell": {"a": 11.04, "b": 7.705, "c": 11.628, "beta": 108.19}, "sites": [["K", "8f", 0.2219, 0.1653, 0.3177], ["Sn", "8f", 0.0934, 0.3419, 0.9416], ["S", "4e", 0, 0.8236, 0.25], ["S", "8f", 0.02, 0.3677, 0.1191], ["S", "8f", 0.1965, 0.0476, 0.0396]], "relaxed_in": "r²SCAN+rVV10", "starting_structure": "a calculated one from the Materials Project"}, "values": {"band_gap_by_DD-r²SCANH_in_eV": 2.99, "excess_of_the_least_direct_gap_over_the_band_gap_by_DD-r²SCANH_in_eV": 0.23, "electronic_permittivity_by_r²SCAN": 5.12}, "notes_on_the_results": {"notes": ["The DFT code calculated the crystal as relaxed in r²SCAN+rVV10, with no atom moved, in the dielectric-dependent hybrid DD-r²SCANH, which here is r²SCAN with 19.5% exact exchange at every range.", "That share is the inverse of the electronic permittivity, which by perturbation theory in r²SCAN is 5.12, the mean of the principal values 4.58, 5.11 and 5.66.", "Band gap in DD-r²SCANH, with spin–orbit coupling: 2.99 eV, indirect, from the zone-boundary point k = (1, 0, 0) to Γ. The least direct gap is 3.21 eV, at Γ. Without the coupling the band gap is 2.98 eV. The change that the coupling makes was found on a coarser k-mesh. Here k is in the reciprocal axes of the conventional cell."]}, "run_times": {"this_calculation": ["r²SCAN DFPT permittivity and Born charges with their ground state (18 atoms, 36 k-points, 36-point k-mesh for the density and further k-points of its own for the field's response): 25 s on 16 vCPUs (AMD EPYC).", "r²SCAN-based global hybrid single point with band energies, 2 runs (18 atoms): 89 s (9 k-points, bands at 6 k-points) and 2.0 min (24 k-points, bands at 3 k-points) on 16 vCPUs (AMD EPYC).", "r²SCAN+SOC single point with band energies (18 atoms, 16 k-points, with a search for the band edges over many further k-points): 15 s on 16 vCPUs (AMD EPYC).", "r²SCAN-based global hybrid+SOC single point with band energies (18 atoms, 9 k-points, bands at 1 k-point): 1.9 min on 32 vCPUs (AMD EPYC).", "Together these used 2.1 vCPU-hours."]}}